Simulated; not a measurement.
{"formula": "Ti17O24N6", "space_group": "C2", "property": "magnetic ground state among collinear orders", "method": {"name": "r²SCAN+U (U = 1.4 eV on Ti)", "program": "dft", "known_error": "On oxides and halides with a U in our tests, it told rightly whether a magnet has a net moment or is an antiferromagnet in 158 of 184, missed measured ordered moments by 0.3 μB on average, and gave an order to 10 of 11 that really have none. Its competing phases and elements may have used one too. Put on one zero, their energies agreed within 0.13 meV per atom in nine of ten, but about one magnetic run in fifty ended in another state."}, "notes": ["The moments are spins alone, and a site's is that within a sphere whose radius is about 0.4 of its atom's shortest bond.", "A label such as Ti4 counts that element's sites, in the structure's order.", "A U can give moments to a compound with one d electron that really has none, as it does the metal SrVO₃, and VO₂, whose ions really pair."], "caution": "Some of these results are doubtful; see the notes after them.", "values": {"magnetic_order": "antiferromagnetic", "kind_of_order_is_decided_in_this_method": true, "net_moment_μB_per_formula_unit": 0.0, "site_moments_μB": {"Ti4": [0.04, -0.04], "Ti7": [0.44, -0.44], "Ti9": [0.05, -0.05]}, "list_of_orders": [{"order": "the ground state's order (spins opposed in all of the Ti7–Ti7 pairs at 3.85 Å, none at 5.16 Å and all at 10.02 Å)", "energy_meV_per_magnetic_atom": -24}, {"order": "spins opposed in all of the Ti7–Ti7 pairs at 3.85 Å, none at 5.16 Å and none at 10.02 Å", "energy_meV_per_magnetic_atom": -24}, {"order": "spins opposed in all of the Ti7–Ti7 pairs at 3.85 Å, all at 5.16 Å and all at 10.02 Å", "energy_meV_per_magnetic_atom": -23}, {"order": "spins opposed in all of the Ti7–Ti7 pairs at 3.85 Å, all at 5.16 Å and none at 10.02 Å", "energy_meV_per_magnetic_atom": -23}, {"order": "parallel spins", "energy_meV_per_magnetic_atom": 0}]}, "structure": {"cell": {"a": 11.384, "b": 9.628, "c": 10.673, "beta": 110.83}, "sites": [["Ti", "2a", 0, 0, 0], ["Ti", "4c", 0.0588, 0.3331, 0.1768], ["Ti", "4c", 0.061, 0.5606, 0.6829], ["Ti", "4c", 0.1023, 0.8312, 0.8084], ["Ti", "4c", 0.1055, 0.0512, 0.3275], ["Ti", "4c", 0.1635, 0.3877, 0.4999], ["Ti", "4c", 0.1694, 0.4958, 0.0019], ["Ti", "4c", 0.2201, 0.052, 0.6736], ["Ti", "4c", 0.2251, 0.8314, 0.1761], ["O", "4c", 0.0511, 0.1448, 0.1317], ["O", "4c", 0.0434, 0.7372, 0.6406], ["O", "4c", 0.0634, 0.8836, 0.1901], ["O", "4c", 0.0666, 0.0167, 0.6994], ["O", "4c", 0.1013, 0.5003, 0.3104], ["O", "4c", 0.1077, 0.3745, 0.8194], ["O", "4c", 0.12, 0.2407, 0.3678], ["O", "4c", 0.1249, 0.6449, 0.8698], ["O", "4c", 0.2044, 0.6454, 0.134], ["O", "4c", 0.2098, 0.2411, 0.6315], ["O", "4c", 0.2269, 0.5018, 0.6877], ["O", "4c", 0.2311, 0.3799, 0.1895], ["N", "2a", 0, 0.4168, 0], ["N", "2b", 0, 0.4633, 0.5], ["N", "4c", 0.1601, 0.9207, 0.9992], ["N", "4c", 0.1834, 0.9732, 0.5005]], "relaxed_in": "r²SCAN+U (U = 1.4 eV on Ti)", "starting_structure": "a calculated one from the Materials Project"}, "ground_state": {"method": "r²SCAN+U", "program": "dft", "energy_above_hull_meV_per_atom": 29}, "notes_on_the_results": {"notes": ["By their coarse meshes of k-points, the list's energies can be several meV off.", "Spins are opposed in all of the Ti7–Ti7 pairs at 3.84 Å and in none at 5.16 Å. The spins form (100) layers 1.7 to 3.6 Å apart, two up and two down.", "This is the lowest state found from nine collinear starts. The list's distances and energies, per magnetic atom, are from rougher runs with fewer k-points, on the structure relaxed from parallel spins. With the two compared states relaxed and with the full k-points, this state lies 29 meV per magnetic atom below parallel spins. The list leaves out further states, from +2.5 up. The atoms that count as magnetic here are 12% of the Ti."]}}